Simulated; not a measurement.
{"conductor": "AuAl2 (fluorite)", "space_group": "Fm-3m (225)", "shape": "a free-standing wire along [100]", "atoms_in_the_bare_cut's_repeat": "Al16Au8", "nominal_diameter_nm_at_r²SCAN's_lattice": 0.96, "series": ["The wires of AuAl2 (fluorite) along [100]"], "about": "The ballistic conductance counts the channels that are open along the current, with the atoms at rest. It's the most that this perfect periodic structure could pass, with ideal contacts, and isn't a resistivity: a real line conducts far less once it's longer than a mean free path, and roughness can scatter its surface's states most.", "method": "Plane-wave PAW DFT in VASP, in r²SCAN, PBEsol, RPBE and PBEsol+SOC, at 450 eV, with the datasets Al and Au, about 11 Å of vacuum and no dipole correction. The structure is r²SCAN's, and in PBEsol and RPBE it's scaled evenly to that method's own bulk volume, without being relaxed again. PBEsol+SOC adds spin–orbit coupling to PBEsol's converged potential, without further self-consistency. The self-consistent run, which gives the work function, has a Gaussian smearing of 0.06 eV, and k-points that span 60 Å or more. In its fixed potential we took the bands and their slopes at 33 k-points in r²SCAN, on a mesh that is 3 times as fine near the Fermi level. Our own script then continued each level linearly across its cell of that mesh, found the chemical potential at 300 K, and averaged the number of open channels over the electrons' energies. The bulk's values are calculated likewise, along the same direction. The nominal diameter and cross-section are those of a cylinder that holds the conductor's atoms at the bulk's mean volume for an atom. The excess energy is at 0 K, over as much of the bulk crystal as its atoms make. 1 fΩ m² is 10⁻¹⁵ Ω m², and one quantum is 77.5 µS.", "structure_found_by": "Of the round cuts of about this diameter through the crystal, we took the one that breaks the fewest bonds for its girth and keeps near the formula, by a count of bonds and not by DFT. It keeps r²SCAN's bulk lattice along its axis, in the shortest repeat. PBEsol relaxed all its atoms, both as cut and from a shaken start with no symmetry. The shaken one ended 0.031 eV lower, and r²SCAN then relaxed that. Longer repeats and other packings weren't searched, so it needn't be the lowest form, and a real wire might reconstruct or break up. r²SCAN's relaxation has 0.1 eV of smearing, and k-points that span 80 Å or more. With those it also tried a start with parallel moments and one with mixed signs. No moment of 0.1 μB stayed that lowers the cell by 3 meV, so the final runs start with no spin. r²SCAN was also searched again with its final run's settings, from parallel and mixed moments, and the lowest settled state is taken if it's over 3 meV lower, in that method alone and with no further relaxation.", "tests": "Our sums gave free electrons' exact conductance within 1% in one, two and three dimensions, but they can miscount at a node or a small gap, usually upwards, unless the mesh there is very fine. Several metals' bulk conductances are within about 1% of those that a second code, our DFT code, gave by another method, and CoSi's and CuAl2's within 3%. A finer mesh moved most tested bulks' by at most about 1%. In six wires, of Cu, Ru, Mo, NiAl, CoSi and NbAs, a cutoff of 600 eV, 5 Å more vacuum or denser k-points in the self-consistent run moved r²SCAN's conductance by at most 1.3%, its excess energy by 0.2% and its work function by 0.09 eV (2%). Two other settings matter more. ", "lab_check": "The conductance hasn't been checked against measurements. The work functions missed our check, on 24 clean faces of ten elements, in films of 1.5 nm or more, against Derry, Kern and Worth's recommended values (as arXiv:1902.07811 quotes them). On average r²SCAN's were 0.28 eV (5.9%) off, PBEsol's 0.20 eV (4.2%) and RPBE's 0.41 eV (8.7%), mostly too low, where our mark was 5%. Their changes between faces were 38 to 43% off, against a mark of 35%, though about 89% had the right sign.", "results": {"r²SCAN": {"ballistic_conductance_along": {"[100]": {"in_quanta_of_2e2_over_h": 4.43, "per_area_of_the_cross_section_per_fOhm_m2": 0.476, "the_bulk's_per_fOhm_m2": 0.734, "over_the_bulk's": 0.649, "quanta_with_the_chemical_potential_shifted_by_eV": {"-0.2": 6.13, "-0.1": 4.57, "+0.1": 4.16, "+0.2": 3.04}, "conductivity_over_the_bulk's_if_all_states_had_one_lifetime": 0.377}}, "density_of_states_at_the_chemical_potential_per_eV_and_atom_of_the_conductor": 0.314, "the_bulk's_density_of_states": 0.292, "work_function_eV": 4.49, "excess_energy_eV_per_atom": 0.705, "excess_energy_per_nominal_surface_J_m2": 1.5}, "PBEsol": {"lengths_scaled_by": 0.9993, "ballistic_conductance_along": {"[100]": {"in_quanta_of_2e2_over_h": 4.56, "per_area_of_the_cross_section_per_fOhm_m2": 0.491, "the_bulk's_per_fOhm_m2": 0.742, "over_the_bulk's": 0.661, "quanta_with_the_chemical_potential_shifted_by_eV": {"-0.2": 6.26, "-0.1": 4.74, "+0.1": 4.26, "+0.2": 3.21}, "conductivity_over_the_bulk's_if_all_states_had_one_lifetime": 0.381}}, "density_of_states_at_the_chemical_potential_per_eV_and_atom_of_the_conductor": 0.333, "the_bulk's_density_of_states": 0.302, "work_function_eV": 4.46, "excess_energy_eV_per_atom": 0.707, "excess_energy_per_nominal_surface_J_m2": 1.51}, "RPBE": {"lengths_scaled_by": 1.015, "ballistic_conductance_along": {"[100]": {"in_quanta_of_2e2_over_h": 4.83, "per_area_of_the_cross_section_per_fOhm_m2": 0.504, "the_bulk's_per_fOhm_m2": 0.727, "over_the_bulk's": 0.693, "quanta_with_the_chemical_potential_shifted_by_eV": {"-0.2": 6.63, "-0.1": 4.96, "+0.1": 4.28, "+0.2": 3.25}, "conductivity_over_the_bulk's_if_all_states_had_one_lifetime": 0.408}}, "density_of_states_at_the_chemical_potential_per_eV_and_atom_of_the_conductor": 0.358, "the_bulk's_density_of_states": 0.309, "work_function_eV": 4.32, "excess_energy_eV_per_atom": 0.55, "excess_energy_per_nominal_surface_J_m2": 1.14}, "PBEsol+SOC": {"lengths_scaled_by": 0.9993, "ballistic_conductance_along": {"[100]": {"in_quanta_of_2e2_over_h": 3.32, "per_area_of_the_cross_section_per_fOhm_m2": 0.357, "the_bulk's_per_fOhm_m2": 0.661, "over_the_bulk's": 0.54, "quanta_with_the_chemical_potential_shifted_by_eV": {"-0.2": 5.46, "-0.1": 4.69, "+0.1": 3.76, "+0.2": 3.13}, "conductivity_over_the_bulk's_if_all_states_had_one_lifetime": 0.263}}, "density_of_states_at_the_chemical_potential_per_eV_and_atom_of_the_conductor": 0.253, "the_bulk's_density_of_states": 0.302}}, "agreement_on_the_conductance_per_area": {"[100]": {"range_across_methods_as_percent_of_their_mean": 32, "it_is": "below the bulk's in every method"}}, "inside_the_wire": {"about": "In r²SCAN. The shares of the conductance along [100] weigh each state by its projections on the atoms' spheres, which favour d orbitals.", "a_bond_joins_atoms_of_the_ideal_cut_within_A": 3.12, "percent_of_the_bulk's_bonds_lost": 27, "mean_change_in_a_bond's_length_percent": -0.6, "widest_distance_across_between_nuclei_A": 8.6, "percent_of_atoms_that_lost_a_bond": 75, "percent_of_the_conductance_on_those": 68}, "structure_in_r²SCAN": {"repeat_A": [[6.0043, 0.0, 0.0]], "currents'_directions": {"[100]": [1.0, 0.0, 0.0]}, "atoms_A": [["Au", -0.005, 3.993, 7.658], ["Al", 4.519, 6.048, 7.575], ["Al", 1.476, 6.047, 7.575], ["Al", 4.519, 3.929, 9.713], ["Al", 1.475, 3.929, 9.713], ["Au", 2.997, 5.965, 9.612], ["Al", 4.633, 3.953, 5.371], ["Al", 1.361, 1.706, 7.639], ["Al", 1.361, 3.953, 5.371], ["Al", 4.633, 1.705, 7.639], ["Au", 2.997, 5.953, 5.519], ["Au", 2.997, 1.873, 9.637], ["Au", -0.005, 3.978, 11.837], ["Au", -0.005, 8.172, 7.604], ["Al", 1.619, 5.991, 11.883], ["Al", 4.374, 5.99, 11.884], ["Al", 1.62, 8.237, 9.616], ["Al", 4.374, 8.237, 9.615], ["Au", 2.997, 2.058, 5.741], ["Al", 1.656, 8.164, 5.754], ["Al", 4.341, 2.126, 11.843], ["Al", 4.343, 8.161, 5.75], ["Al", 1.653, 2.126, 11.843], ["Au", -0.006, 7.901, 11.529]]}, "run_times": ["r²SCAN relaxation of a bulk crystal, in VASP, 2 runs (3 atoms): 28 to 55 s each on 16 vCPUs (AMD EPYC, Intel Xeon).", "r²SCAN bands of a bulk crystal, in VASP (3 atoms): 250 s on 32 vCPUs (AMD EPYC).", "PBEsol relaxation of a bulk crystal, in VASP, 2 runs (3 atoms): 12 to 22 s each on 16 vCPUs (AMD EPYC, Intel Xeon).", "PBEsol bands of a bulk crystal, in VASP (3 atoms): 193 s on 32 vCPUs (AMD EPYC).", "RPBE relaxation of a bulk crystal, in VASP, 2 runs (3 atoms): 10 to 20 s each on 16 vCPUs (Intel Xeon).", "RPBE bands of a bulk crystal, in VASP (3 atoms): 157 s on 32 vCPUs (AMD EPYC).", "PBEsol bands with spin–orbit coupling of a bulk crystal, in VASP (3 atoms): 761 s on 32 vCPUs (Intel Xeon).", "PBEsol relaxation of a wire, in VASP, 2 runs (24 atoms): 181 to 438 s each on 32 vCPUs (AMD EPYC).", "r²SCAN relaxation of a wire, in VASP (24 atoms): 492 s on 32 vCPUs (Intel Xeon).", "r²SCAN single point of a wire, in VASP, 4 runs (24 atoms): 424 to 746 s each on 32 vCPUs (AMD EPYC, Intel Xeon).", "r²SCAN bands of a wire, in VASP (24 atoms): 1,076 s on 32 vCPUs (AMD EPYC).", "r²SCAN single point of a bulk crystal, in VASP (3 atoms): 64 s on 16 vCPUs (Intel Xeon).", "PBEsol bands of a wire, in VASP (24 atoms): 796 s on 32 vCPUs (AMD EPYC).", "PBEsol single point of a bulk crystal, in VASP (3 atoms): 27 s on 16 vCPUs (AMD EPYC).", "RPBE bands of a wire, in VASP (24 atoms): 616 s on 32 vCPUs (AMD EPYC).", "RPBE single point of a bulk crystal, in VASP (3 atoms): 20 s on 16 vCPUs (Intel Xeon).", "PBEsol bands with spin–orbit coupling of a wire, in VASP (24 atoms): 2,241 s on 32 vCPUs (AMD EPYC)."]}